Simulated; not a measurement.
{"formula": "MnPtCr2O8", "space_group": "Cmmm", "property": "electric field gradients and quadrupole couplings", "method": {"name": "r²SCAN+U (U = 1.7 eV on Mn and 1 eV on Cr)", "program": "dft", "known_error": "In our tests on 74 crystals, none a known magnet or with a U, 83 quadrupole couplings lay typically 10% from the measured ones, but small ones can be far off, and in four salts with nearly degenerate d orbitals Fe's Mössbauer splittings were mostly 1.6 to 3 times too large."}, "notes": ["The gradients are for atoms at rest. Vzz is the tensor's principal value of largest size. A coupling is the size of eQVzz/h, for the isotope's tabulated quadrupole moment Q (Stone, IAEA, INDC(NDS)-0833, 2021). A site's number counts its element's sites in the structure's order.", "Spin–orbit coupling is left out, which can move the gradients at and beside Pt. In our tests it moved some heavy elements' by next to nothing, and Bi's in Bi₂Se₃ by over half.", "The gradients are those of the magnetic state, whose order, uneven filling of the orbitals or slight distortion can give a site a gradient or an asymmetry that the structure's symmetry forbids. Where it makes a site's atoms differ, the largest is given. An NQR line leaves out the hyperfine field of that order, which would split it.", "The remaining notes are on the crystal's structure and ground state.", "r²SCAN+U can choose the wrong magnetic order, or give one to a crystal that really has none."], "caution": "Some of these results are doubtful; see the notes after them.", "structure": {"cell": {"a": 6.266, "b": 6.323, "c": 5.938}, "sites": [["Mn", "2a", 0, 0, 0], ["Pt", "2d", 0, 0, 0.5], ["Cr", "4l", 0, 0.5, 0.2449], ["O", "4g", 0.3032, 0, 0], ["O", "4h", 0.3102, 0, 0.5], ["O", "8n", 0, 0.1959, 0.2389]], "relaxed_in": "r²SCAN+U (U = 1.7 eV on Mn and 1 eV on Cr)", "starting_structure": "a calculated one from the Alexandria database"}, "values": {"sites": {"Mn": {"Vzz_1e21_V_per_m2": 2.29, "asymmetry": 0.88, "Vzz_axis": "along b", "isotope": "55Mn", "quadrupole_coupling_size_MHz": 18.2, "highest_NQR_line_MHz": 4.92}, "Pt": {"Vzz_1e21_V_per_m2": null}, "Cr": {"Vzz_1e21_V_per_m2": -4.42, "asymmetry": 0.58, "isotope": "53Cr", "quadrupole_coupling_size_MHz": 16.0, "highest_NQR_line_MHz": 8.45}, "O1": {"Vzz_1e21_V_per_m2": 5.18, "asymmetry": 0.74, "isotope": "17O", "quadrupole_coupling_size_MHz": 3.21, "highest_NQR_line_MHz": 0.885}, "O2": {"Vzz_1e21_V_per_m2": 7.91, "asymmetry": 0.17, "isotope": "17O", "quadrupole_coupling_size_MHz": 4.9, "highest_NQR_line_MHz": 1.46}, "O3": {"Vzz_1e21_V_per_m2": -11.3, "asymmetry": 0.6, "isotope": "17O", "quadrupole_coupling_size_MHz": 7.01, "highest_NQR_line_MHz": 1.98}}}, "ground_state": {"method": "r²SCAN+U", "program": "dft", "energy_above_hull_meV_per_atom": 11, "magnetic_order": "ferrimagnetic"}, "notes_on_the_results": {"notes": ["In 10²¹ V/m², Vzz comes out as +13.6 (asymmetry 0.11) at Pt. That isn't given as a value, since it's what is left of large parts that cancel, on which our codes have disagreed.", "By Löwdin's projections, Mn's d orbitals hold 4.96 electrons, and dxy + dx²−y² − (dxz + dyz)/2 − dz² is +0.04, with z along the axis of Vzz. These counts move charge from anions to cations, so they compare only between sites with like neighbours, and to about 0.03 electron. A positive imbalance makes Vzz more positive, but uneven p orbitals, which aren't counted, often outweigh it.", "At Cr, O1, O2 and O3, a coarser mesh of k-points may change the gradient by up to a quarter, or by 0.04 × 10²¹ V/m² where it is small.", "Where the asymmetry is near 1, Vzz's sign and axis say little.", "The remaining notes are on the crystal's structure and ground state.", "The electrons with a U may settle in several states, and this is the lowest that a search found in this cell.", "The crystal comes out as a metal with its U, which suits insulators: a U favours moments, and an order of charges or orbitals that would open a gap can be missed."]}, "run_times": {"this_property": ["r²SCAN+U single point with electric field gradients, 2 runs (12 atoms, spin-polarised): 39 s (768 k-points) and 67 s (1,568 k-points) on 16 vCPUs.", "r²SCAN+U single point (12 atoms, 768 k-points, spin-polarised): 41 s on 16 vCPUs (AMD EPYC).", "Together these used 39 vCPU-minutes."]}}